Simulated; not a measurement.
{"formula": "Y3CuGeSe7", "space_group": "P6_3", "property": "point defect", "of": {"defect": "Sb on Ge's site"}, "method": {"name": "r²SCAN supercell at one k-point, searched from several starting structures in PBEsol, corrected for its size, and set against HSE06's band edges", "program": "VASP 6.6.1, with our DFT code for the band edges and the permittivity, and pydefect 0.10.1 for the correction"}, "notes": ["Charges from +1 to −1 were calculated, in a supercell of 48 atoms whose images lie 10.3 Å apart. There, at one mean-value k-point, away from Γ, VASP relaxed eleven defect structures with PBEsol, and then, with r²SCAN, the best at each charge that the defect held. A relaxation stops, often at its first step in the second functional, once it is predicted to gain under 4 meV more in the first or 8 meV in the second, and that gain is counted. One that runs out of steps may have up to 50 meV left. The size correction (after Kumagai and Oba) uses a static permittivity of 16.2 to 16.9 by axis.", "The remaining notes are on the crystal's structure and ground state.", "r²SCAN puts Cu's and Ag's filled d levels too high, so such a compound's gap is typically 0.6 to 1.1 eV too narrow, and can close."], "caution": "Some of these results are doubtful; see the notes after them.", "structure": {"cell": {"a": 10.267, "c": 6.18}, "sites": [["Y", "6c", 0.1406, 0.3573, 0], ["Cu", "2a", 0, 0, 0.4282], ["Ge", "2b", "1/3", "2/3", 0.5832], ["Se", "2b", "1/3", "2/3", 0.2038], ["Se", "6c", 0.0938, 0.5724, 0.7456], ["Se", "6c", 0.1064, 0.2615, 0.4491]], "relaxed_in": "r²SCAN", "starting_structure": "a calculated one from the Materials Project"}, "values": {"host_band_gap_eV": 2.06, "stable_charges": [1, 0, -1], "transition_levels": [{"charges": "+1/0", "above_valence_band_eV": 1.16, "below_conduction_band_eV": 0.9}, {"charges": "0/-1", "above_valence_band_eV": 1.37, "below_conduction_band_eV": 0.69}], "formation_energy_with_fermi_level_at_valence_band_top_eV": {"+1": 0.36, "0": 1.52, "-1": 2.89}, "formation_energy_with_fermi_level_in_mid_gap_eV": 1.39, "growth_for_these_energies": {"favours_the_defect": "most", "chemical_potentials_from_elements_at_0_K_eV": {"Sb": -0.03, "Ge": 0.0}, "in_equilibrium_with": ["the phases into which the crystal would decompose, in its place", "elemental Ge", "solid GeSe₂ from the Materials Project", "solid GeSbSe (structure by analogy)"]}, "unpaired_electrons": {"+1": 0, "0": 1, "-1": 0}, "capture_of_a_carrier": {"charge_before": 0, "captures": "hole", "zero_phonon_line_eV": 1.16, "relaxation_energy_eV": 0.3, "mean_phonon_energy_meV": 19, "huang_rhys_factor": 15.9, "classical_barrier_to_nonradiative_capture_eV": 0.62, "emission_peak_if_radiative_eV": 0.86, "emission_width_at_300_K_eV": 0.3}}, "ground_state": {"method": "r²SCAN", "program": "our DFT code", "energy_above_hull_meV_per_atom": 9, "magnetic_order": "none"}, "notes_on_the_results": {"notes": ["Aligned by the mean electrostatic potential, HSE06's valence-band top lies 0.40 eV below r²SCAN's, and its conduction-band bottom 0.17 eV above r²SCAN's, whose gap is 1.49 eV with the supercell's settings. Unless it is said below, a deep level stays put while those edges move, so its depth changes by that edge's shift.", "At a charge of +1, it has 4 Se at 2.50 to 2.52 Å, where Ge had 4 Se at 2.36 Å. At a charge of 0, with one unpaired electron and 66% of the atoms' spin on three Se and one Sb, it has 4 Se at 2.59 Å, where Ge had 4 Se at 2.36 Å. At a charge of −1, it has 4 Se at 2.65 to 2.71 Å, where Ge had 4 Se at 2.36 Å.", "These energies put the crystal 9 meV per atom above its competing phases of other formulas, which is within the functional's error, so it is taken as level with them, which narrows the chemical potentials' range or fixes them.", "At a charge of 0 the defect can capture a hole from the valence-band top, which frees 1.16 eV. The atoms then move, by 2.9 amu^½ Å in mass-weighted distance, and give 0.30 eV to phonons, so the emission peaks at 0.86 eV. Of that relaxation, 0.07 eV is the correction for the cell's size, mostly for the ions' polarisation beyond it. The motion and its forces are only those within the cell. By the forces that set off that motion, the phonons' mean energy is 19 meV, and so the Huang–Rhys factor is 16. That makes the band 0.18 eV wide at half its height in the cold, and 0.30 eV at 300 K. The two states' parabolas cross 0.62 eV up, which is the classical barrier to capture without light. Any error in HSE06's gap passes into these energies. Stiff modes rule the phonons' mean energy, so the Huang–Rhys factor is a lower bound. In our tests in GaN, this method's emission peaks were 0.15 to 0.9 eV too low.", "The charge 0 is stable by only 0.10 eV, which is within this method's error, so it may not be stable at all. Only the nearest neighbours are listed, so longer bonds may be left out."], "on_the_method": {"known_error": "Twenty donors' levels were 0.15 eV from measured ones on average, but the seven deeper than 0.1 eV were 0.4 off and the worst 1.4; formation energies were 0.5 eV off for Schottky and Frenkel pairs, nearly all in halides, and a like calculation of neutral oxygen vacancies was 0.8 eV off."}}, "run_times": {"this_property": ["Our DFT code, r²SCAN single point (24 atoms, 36 k-points): 33 s on 4 vCPUs (AMD EPYC).", "Our DFT code, HSE06 single point with band energies (24 atoms, 45 k-points, bands at 2 k-points): 3.8 min on 32 vCPUs (AMD EPYC).", "Our DFT code, r²SCAN single point with band energies (24 atoms, 45 k-points, bands at 4 k-points): 33 s on 4 vCPUs (AMD EPYC).", "Our DFT code, r²SCAN DFPT Γ-point phonons, permittivity and Born charges with their ground state (24 atoms, 45 k-points, further k-points of its own for the field's response): 3.3 min on 16 vCPUs (AMD EPYC).", "pydefect, finite-size charge corrections, 12 runs: 2 to 3 s each on 4 vCPUs (Intel Xeon), summing to 25 s.", "Its runs, timed or not, include those on the perfect crystal, and any on an element, but not those behind its hull of competing phases."]}}